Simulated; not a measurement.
{"formula": "RbNbF6", "space_group": "R-3", "property": "lattice thermal conductivity", "of": {"temperature_K": 600}, "method": {"name": "the phonons' Boltzmann equation with three-phonon, four-phonon and isotope scattering, and wave-like tunnelling between branches, on forces from r²SCAN", "program": "The DFT code, phono3py 4.13 and FourPhonon 1.3, with our own scripts for the force constants", "known_error": "In our tests near 300 K, some in PBEsol, crystals that were too anharmonic for this method or had imaginary modes came out at 0.3 to 4 times the measured value."}, "notes": ["The crystal is taken as perfectly ordered, and any mixing of its elements on one kind of site, as in a solid solution, would usually lower the conductivity, and greatly if their masses differ widely.", "Wavevectors q are in the reciprocal axes of the conventional cell.", "The remaining notes are on the crystal's structure and ground state.", "The gap of a halide in r²SCAN is typically 25 to 35% too narrow, by our tests."], "caution": "Some of these results are doubtful; see the notes after them.", "structure": {"cell": {"a": 7.621, "c": 7.728}, "sites": [["Rb", "3a", 0, 0, 0], ["Nb", "3b", 0, 0, 0.5], ["F", "18f", 0.0595, 0.2248, 0.6457]], "relaxed_in": "r²SCAN", "starting_structure": "a calculated one, made by putting other elements into a structure from the Materials Project or the Crystallography Open Database and relaxing it with the learned potential PET-OMat"}, "values": {"conductivity_W_per_m_K": null}, "ground_state": {"method": "r²SCAN", "program": "dft", "energy_above_hull_meV_per_atom": 0, "magnetic_order": "none"}, "notes_on_the_results": {"notes": ["The conductivity isn't settled, since at 600 K the calculated widths of its phonons are on average 56.0% of their frequencies, counting none as over 100%, and we trust this perturbation theory only up to 8%. Without four-phonon scattering, whose calculated rates are unsure once they are so high, the mean width would be 17.3%. The fitted force constants give no imaginary phonon.", "The solution itself came to 0.71 W/(m K), as a mean over directions. That and the figures below may be far off, and count as no values. In our tests, crystals that were too anharmonic mostly came out at 0.4 to 0.9 times their measured conductivities, but CuI at 4 times. The force constants were fitted to the forces in 170 randomly displaced supercells, with Born charges found by perturbation theory with r²SCAN.", "By direction, the solution came to 0.70 W/(m K) in the plane of a and b, and 0.73 along c.", "The heat capacity is 2.43 MJ/(m³ K). In displacements as large as classical thermal motion's, the cubic forces are 29% of the harmonic ones. The strongest bonds set that figure, which says little of a loosely held atom. Over all the modes, most of which carry little heat, the phonons' widths are on average 56.0% of their frequencies, and would be 17.3% without four-phonon scattering. Four-phonon collisions make 56% of the scattering of those that carry the heat.", "Half of the heat is carried by phonons below 36 cm⁻¹, and nine tenths below 595, in a spectrum that reaches 690 and whose widest gap runs from 278 to 551. Half is carried by free paths of over 0.89 nm, in modes that hold 1.6% of the heat capacity. Half is carried by phonons that are faster than 1.7 km/s, and half by those that live longer than 0.49 ps. These medians follow whichever modes still carry the heat, so more scattering can raise them.", "By frequency, in steps of 100 cm⁻¹ from zero, the shares of the heat are 80, 1, 8, 0, 0, 2 and 9%. By branch, counted from the lowest at each wavevector, the first 6 carry 28, 23, 23, 2, 2 and 1%, and the other 18 together 22%.", "These are the 8 modes with the largest shares of the heat on this mesh of 1,701 wavevectors, each with its number of equivalent wavevectors, its frequency, speed and lifetime, and their joint share: branch 3 at q = (1/9, 0, 0), ×6, 18 cm⁻¹, 3.1 km/s, 2.3 ps, 3.7%; branch 2 at q = (1/9, 0, 0), ×6, 11 cm⁻¹, 1.9 km/s, 4.5 ps, 2.8%; branch 3 at q = (1/9, 0, 1/7), ×6, 21 cm⁻¹, 2.5 km/s, 1.5 ps, 1.6%; branch 1 at q = (1/9, 0, 0), ×6, 6 cm⁻¹, 1.1 km/s, 7.5 ps, 1.5%; branch 1 at q = (0, 1/9, 1/7), ×6, 13 cm⁻¹, 1.8 km/s, 2.9 ps, 1.5%; branch 3 at q = (0, 1/9, 1/7), ×6, 21 cm⁻¹, 2.5 km/s, 1.4 ps, 1.4%; branch 1 at q = (1/9, 0, 1/7), ×6, 13 cm⁻¹, 1.7 km/s, 2.2 ps, 1.1%; branch 3 at q = (1/9, 1/9, 0), ×6, 30 cm⁻¹, 3.0 km/s, 0.91 ps, 1.1%. The modes nearest Γ also stand for the longer waves that the mesh misses, so their shares, and those of the lowest frequencies, depend on the mesh. The four-phonon rates are sampled at random, so the lifetime and share of a mode that is scattered mostly that way can be far off.", "It would be 44% higher without four-phonon scattering, the same with one isotope of each element, and the same by relaxation times. Tunnelling between modes gives 84% of it, or 0.60 W/(m K), which is left out of the shares of the heat above. In grains of 100 nm, whose walls scatter every phonon, it is 0.71 W/(m K), or 100% as much. That includes 0.60 W/(m K) of tunnelling, which was calculated again with the walls' scattering added to the modes' widths. Of the heat in those grains, tunnelling aside, half is carried below 37 cm⁻¹ and nine tenths below 597, and the lowest three branches carry 73%. With tunnelling, the conductivity within such a grain is 0.70 W/(m K) along a, 0.70 along b and 0.73 along c. Tunnelling isn't calculated again for the mean values without four-phonon scattering and with one isotope of each element, but is held at 0.60 W/(m K).", "By the fitted force constants, the lowest optical mode at Γ is 77 cm⁻¹, moving the atoms mostly along c, with 70% of its kinetic energy on Rb and 22% on F; and the lowest mode of the waves that double the cell, at q = (0, 1/2, 1), is 34 cm⁻¹, moving the atoms mostly along c, with 36% of its kinetic energy on Rb, 34% on F and 30% on Nb. Under 40 cm⁻¹ the fit can be off by tens of cm⁻¹, and can hide a weak instability. A mode can be low because its atoms are heavy, so these shares needn't show which atom is held most loosely.", "At 600 K its phonons are strongly damped. Heat then also shifts their frequencies, which is left out, and can change the value by a third or more.", "A separate calculation of its harmonic spectrum, by frozen waves, found no imaginary mode at its own wavevectors."]}, "run_times": {"this_property": ["Drawing of randomly displaced supercells: 2 s on 4 vCPUs (AMD EPYC).", "r²SCAN single point, 174 runs: from 4 s (24 atoms, 6 k-points) to 44 s (32 atoms, 12 k-points) on 4 vCPUs, summing to 39 min.", "r²SCAN DFPT permittivity and Born charges with their ground state (8 atoms, 81 k-points, further k-points of its own for the field's response): 10 s on 4 vCPUs (Intel Xeon 6975P-C).", "phono3py and FourPhonon, phonon Boltzmann transport with three-phonon scattering and randomly sampled four-phonon processes, after a fit of force constants to given forces (8 atoms, 1,701 three-phonon q-points): 4.9 min on 16 vCPUs (AMD EPYC).", "Together these used 3.9 vCPU-hours."]}}